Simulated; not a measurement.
{"formula": "BeInF3", "space_group": "Pnma", "property": "relaxed structure and formation energy", "method": {"name": "r²SCAN", "program": "dft", "known_error": "On oxides and halides in our tests, it missed measured formation enthalpies by 0.07 eV per atom and volumes by 1% on average. Its competing phases and elements may have used any of our builds. Put on one zero, their energies agreed within 0.13 meV per atom in nine of ten, but about one magnetic run in fifty ended in another state."}, "notes": ["A learned potential took the relaxation's first steps, and DFT finished it. No distortion of lower symmetry was looked for, except any that an order of spins or orbitals brings, so the crystal may be unstable against one.", "The hull is built from a list of measured and predicted phases of these elements, in the same method. Most of those were relaxed by a learned potential and then loosely by DFT, which in a few left the potential's cell as it was.", "A label such as F1 counts that element's sites, in the structure's order.", "The formation energy is relative to hcp Be, tetragonal In and F₂ molecules.", "Our list of phases has no other structure of this formula, so none was compared.", "The gap of a halide in r²SCAN is typically 25 to 35% too narrow, by our tests."], "values": {"formation_energy_eV_per_atom": -2.779, "energy_above_hull_meV_per_atom": 72, "cohesive_energy_eV_per_atom": 4.55, "band_gap_eV": 2.62, "gap_is_direct": false, "least_direct_gap_eV": 2.64, "density_g_per_cm3": 4.13, "volume_Å3_per_atom": 14.54, "magnetic_order": "none", "dimensions_of_bonding": 3, "is_polar": false, "nearest_neighbours_Å": {"Be–F": 1.51, "In–F": 2.74}, "neighbours": {"Be": "4 F (2 at 1.51, 1 at 1.60 and 1 at 1.61 Å) [BeF₄ tetrahedron, angles 104 to 119°]", "In": "8 F at 2.74 to 3.01 Å [2 more F at 3.37 Å]", "F1": "2 Be at 1.60 and 1.61 Å (136° apart) and 2 In at 3.01 Å", "F2": "1 Be at 1.51 Å and 3 In (1 at 2.74, 1 at 2.84 and 1 at 2.94 Å)"}, "shortest_distances_of_other_pairs_Å": {"Be–Be": 2.97, "Be–In": 3.55, "In–In": 3.62}, "lowest_mixture_of_other_formulas": [{"formula": "BeF2", "space_group": "P3_121", "share_of_atoms": 0.6, "formation_energy_eV_per_atom": -3.503, "structure_is_from": "the Materials Project"}, {"formula": "InF2", "space_group": "C2/c", "share_of_atoms": 0.3, "formation_energy_eV_per_atom": -2.498, "structure_is_from": "Alexandria"}, {"formula": "In", "share_of_atoms": 0.1}], "energy_above_that_mixture_meV_per_atom": 72}, "structure": {"cell": {"a": 4.67, "b": 11.268, "c": 5.527}, "sites": [["Be", "4c", 0.0487, 0.25, 0.4164], ["In", "4a", 0, 0, 0], ["F", "4c", 0.3782, 0.25, 0.3358], ["F", "8d", 0.0123, 0.634, 0.4553]], "relaxed_in": "r²SCAN", "before_relaxation": {"source": "a calculated one from the Alexandria database", "space_group": "Pnma", "cell": {"a": 4.756, "b": 11.355, "c": 5.728}, "sites": [["Be", "4c", 0.0432, 0.25, 0.4138], ["In", "4a", 0, 0, 0], ["F", "4c", 0.3685, 0.25, 0.3296], ["F", "8d", 0.0137, 0.6337, 0.4602]]}}, "notes_on_the_results": {"notes": ["Through its 4 F, Be shares edges with 2 In, and corners with 2 Be (Be–F–Be 136°) and 6 In. Through its 8 F, In shares edges with 2 Be and 6 In, and corners with 6 Be and 2 In.", "No moments survive from a start with parallel spins.", "The band gap is indirect, from Γ to the zone-boundary point k = (0.5, 0, 0.5). The least direct gap lies at Γ. Here k is in the reciprocal axes of the conventional cell."]}, "run_times": {"relaxation_and_ground_state": ["The learned potential PET-MAD, first guess at the structure, which DFT may not use (20 atoms): 13 s on 4 vCPUs (AMD EPYC).", "r²SCAN single point (20 atoms, 40 k-points, spin-polarised): 18 s on 4 vCPUs (Intel Xeon).", "r²SCAN relaxation, 2 runs (20 atoms): 7 s (144 k-points, 2 steps) and 15 s (40 k-points, 8 steps) on 16 vCPUs (Intel Xeon).", "r²SCAN single point with band energies (20 atoms, 40 k-points, bands at 72 k-points): 18 s on 16 vCPUs (Intel Xeon).", "r²SCAN single point with band energies (20 atoms, 40 k-points, bands at 21 k-points): 20 s on 4 vCPUs (Intel Xeon).", "Together these used 14 vCPU-minutes."]}}